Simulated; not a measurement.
{"formula": "AlNb3(PO4)6", "space_group": "R3", "property": "Bader charges", "method": {"name": "r²SCAN, with Bader's analysis of the density", "program": "our DFT code", "known_error": "In our tests on over 100 crystals, our DFT code's and VASP's mean charges of an element differed by 0.01 e in the median, and by about 0.3 e at most, in perchlorates, where our DFT code's match a calculation with all the electrons."}, "notes": ["Sites are numbered by element in the order of the structure's list, and are given only where an element's atoms differ by 0.05 e or more.", "A Bader charge is not an oxidation state: in a salt it's usually smaller, and in an alloy it also counts how the atoms share the space.", "Our own script averages the atoms' charges, and gives any maximum of the density on a bond between two like atoms of a non-metal or metalloid to those atoms.", "The remaining notes are on the crystal's structure and ground state.", "In a wide-gap oxide of Ti, V, Nb, Ta, Mo or W, the gap in r²SCAN is typically 0 to 15% below the measured edge of absorption, by our tests."], "values": {"mean_charges_e": {"Al": 2.64, "Nb": 3.04, "P": 3.92, "O": -1.47}, "charges_of_unlike_sites_e": {"O1": -1.41, "O2": -1.59, "O3": -1.45, "O4": -1.42, "O5": -1.42, "O6": -1.44, "O7": -1.45, "O8": -1.58}, "mean_basin_volumes_Å3": {"Al": 3.2, "Nb": 8.8, "P": 2.8, "O": 16.3}}, "structure": {"cell": {"a": 8.595, "c": 22.054}, "sites": [["Al", "3a", 0, 0, 0.0007], ["Nb", "3a", 0, 0, 0.2183], ["Nb", "3a", 0, 0, 0.4995], ["Nb", "3a", 0, 0, 0.7163], ["P", "9b", 0.0046, 0.728, 0.1048], ["P", "9b", 0.015, 0.2958, 0.6089], ["O", "9b", 0.0182, 0.1979, 0.2658], ["O", "9b", 0.0413, 0.8443, 0.0506], ["O", "9b", 0.0322, 0.2003, 0.5522], ["O", "9b", 0.036, 0.8299, 0.764], ["O", "9b", 0.1645, 0.697, 0.116], ["O", "9b", 0.1664, 0.4679, 0.3297], ["O", "9b", 0.164, 0.6919, 0.8302], ["O", "9b", 0.1802, 0.4722, 0.6181]], "relaxed_in": "r²SCAN", "starting_structure": "a calculated one from the Materials Project"}, "ground_state": {"method": "r²SCAN", "program": "our DFT code", "energy_above_hull_meV_per_atom": 0, "magnetic_order": "none"}, "notes_on_the_results": {"notes": ["The basins leave out 7% of the cell, where the density is under 0.001 electrons per bohr³."]}, "run_times": {"this_property": ["Our DFT code, r²SCAN single point with Bader charges (34 atoms, 98 k-points): 28 s on 16 vCPUs (AMD EPYC)."]}}